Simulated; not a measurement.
{"formula": "Sc12Ni6Ge", "space_group": "Im-3", "property": "electric field gradients and quadrupole couplings", "method": {"name": "r²SCAN", "program": "our DFT code", "known_error": "In our tests on 74 crystals, none a known magnet or with a U, 83 quadrupole couplings lay typically 10% from the measured ones, but small ones can be far off, and in four salts with nearly degenerate d orbitals Fe's Mössbauer splittings were mostly 1.6 to 3 times too large."}, "notes": ["The gradients are for atoms at rest. Vzz is the tensor's principal value of largest size. A coupling is the size of eQVzz/h, for the isotope's tabulated quadrupole moment Q (Stone, IAEA, INDC(NDS)-0833, 2021).", "The gradient at Ni is less sure than the known error says. In our repeats of gradients over 0.3 × 10²¹ V/m² that passed our other checks, our DFT code's and VASP's sizes differed by over a quarter at 17 of 48 sites of Ni and 12 of 44 of Ir, against 4% of all others.", "The gradients are those of the magnetic state, whose order, uneven filling of the orbitals or slight distortion can give a site a gradient or an asymmetry that the structure's symmetry forbids. Where it makes a site's atoms differ, the largest is given. An NQR line leaves out the hyperfine field of that order, which would split it."], "caution": "Some of these results are doubtful; see the notes after them.", "structure": {"cell": {"a": 8.943}, "sites": [["Sc", "24g", 0, 0.1872, 0.297], ["Ni", "12e", 0.1324, 0, 0.5], ["Ge", "2a", 0, 0, 0]], "relaxed_in": "r²SCAN", "starting_structure": "a calculated one from the Alexandria database"}, "values": {"sites": {"Sc": {"Vzz_1e21_V_per_m2": -2.13, "asymmetry": 0.3, "Vzz_axis": "at 82° to its shortest bond (to Ni)", "isotope": "45Sc", "quadrupole_coupling_size_MHz": 11.3, "highest_NQR_line_MHz": 2.41}, "Ni": {"Vzz_1e21_V_per_m2": -8.44, "asymmetry": 0.81, "isotope": "61Ni", "quadrupole_coupling_size_MHz": 33.1, "highest_NQR_line_MHz": 18.3}, "Ge": {"Vzz_1e21_V_per_m2": 0.0}}}, "ground_state": {"method": "r²SCAN", "program": "our DFT code", "energy_above_hull_meV_per_atom": 31, "magnetic_order": "ferromagnetic", "kind_of_order_is_decided_in_this_method": false}, "notes_on_the_results": {"notes": ["At Ni, a coarser mesh of k-points may change the gradient by up to a quarter, or by 0.04 × 10²¹ V/m² where it is small.", "Where the asymmetry is near 1, Vzz's sign and axis say little.", "The remaining notes are on the crystal's structure and ground state.", "DFT often gives a metal weak moments that the real one lacks, so this one's may not be real."]}, "run_times": {"this_property": ["Our DFT code, r²SCAN single point with electric field gradients, 2 runs (19 atoms, spin-polarised): 42 s (256 k-points) and 74 s (500 k-points) on 16 vCPUs (AMD EPYC)."]}}